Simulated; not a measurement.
{"formula": "C12H8CuI2N2O4", "space_group": "P2_1/c", "property": "refractive index and optical absorption", "method": {"name": "r²SCAN+rVV10 by independent particles, moved to HSE06's gap, without excitons, local fields, phonons or spin–orbit coupling", "program": "dft", "known_error": "We have no test on magnets, and in our tests on 54 other crystals with direct gaps over 1.2 eV, it missed the refractive index measured below the gap by 3% on average."}, "notes": ["In a magnet one shift for all transitions is crude, and those within an ion's own shell, which colour many such crystals, are missing. Local fields would lower the index and the absorption most for light polarised perpendicular to its layers. In our tests on four layered semiconductors, that index less the one within the layers was 0.2 to 0.6 too high, so a large birefringence may be half the real one, and a small one many times too small or of the wrong sign. If p, d or f levels of I form a band edge, spin–orbit coupling mixes them, which can brighten a weak or forbidden transition, though not one that parity forbids, and can shrink the spread between polarisations.", "The onsets share the error of HSE06's gap. In our tests on nine magnetic oxides of copper, HSE06's gap was always wider than the measured one, by 1.4 eV on average.", "Coordinates of k are in the reciprocal axes of the conventional cell.", "The remaining notes are on the crystal's structure and ground state.", "r²SCAN binds monovalent Cu in oxides too weakly against divalent Cu and the metal, by about 0.1 eV for each Cu atom in our test against measurement. So it makes Cu₂O unstable against CuO and Cu, though the real one is stable. r²SCAN binds monovalent Cu in halides too weakly against divalent Cu and the metal, by 0.3 to 0.5 eV for each Cu atom in our tests against measurement. So it makes the real CuCl, CuBr and CuI unstable, and halides with less Cu too stable.", "Without a U, the gap in r²SCAN+rVV10 of a compound with moments on an open d shell can be several times too narrow.", "r²SCAN+rVV10 can choose the wrong magnetic order, or give one to a crystal that really has none."], "caution": "The crystal's structure or ground state is in some doubt; see the notes after the results.", "structure": {"cell": {"a": 5.562, "b": 12.616, "c": 11.995, "beta": 115.76}, "sites": [["N", "4e", 0.0526, 0.0949, 0.8828], ["H", "4e", 0.3171, 0.7309, 0.8753], ["H", "4e", 0.3458, 0.5863, 0.7399], ["H", "4e", 0.4567, 0.1111, 0.9956], ["H", "4e", 0.5202, 0.2533, 0.8674], ["Cu", "2a", 0, 0, 0], ["C", "4e", 0.1046, 0.246, 0.2364], ["C", "4e", 0.1281, 0.1552, 0.1612], ["C", "4e", 0.1412, 0.7056, 0.7949], ["C", "4e", 0.1589, 0.6261, 0.7196], ["C", "4e", 0.2916, 0.1389, 0.9119], ["C", "4e", 0.3252, 0.2184, 0.8405], ["O", "4e", 0.0901, 0.6249, 0.4276], ["O", "4e", 0.3484, 0.113, 0.186], ["I", "4e", 0.2013, 0.5439, 0.1007]], "relaxed_in": "r²SCAN+rVV10", "starting_structure": "a measured one from the Crystallography Open Database"}, "values": {"refractive_index_at_long_wavelengths": 1.8, "electronic_permittivity": 3.25, "refractive_index_at_589_nm": 1.85, "refractive_index_at_589_nm_by_polarisation": {"at 27° from c": 1.71, "along b": 1.78, "at 52° from a": 2.05}, "birefringence_at_long_wavelengths": 0.302, "birefringence_at_589_nm": 0.341, "abbe_number": 23, "onset_of_direct_absorption_at_1_per_μm_eV": 3.69, "onset_above_band_gap_eV": 0.33, "onset_of_direct_absorption_at_10_per_μm_eV": 4.22, "direct_absorption_at_589_nm_per_μm": 0, "efficiency_of_an_ideal_solar_cell_0.5_μm_thick_by_direct_absorption_percent": 0.5}, "ground_state": {"method": "r²SCAN+rVV10", "program": "dft", "energy_above_hull_meV_per_atom": 254, "magnetic_order": "antiferromagnetic", "kind_of_order_is_decided_in_this_method": false}, "notes_on_the_results": {"notes": ["Every transition is moved up by 1.57 eV, which makes the least direct gap 3.40 eV, as in HSE06. The band gap in HSE06 is 3.36 eV, and without phonons nothing is absorbed between the two.", "The transition across r²SCAN+rVV10's least direct gap, at the zone-boundary point k = (0, 0, 0.5), is forbidden or nearly so: its Kane energy 2|p|²/m is under 0.01 eV. The first transition at that point whose mean Kane energy is 1 eV or more lies 1.67 eV higher.", "Some polarisation reaches 1 per μm at 3.67 eV, and at 3.89 eV all of them do, a spread of 0.22 eV. The first polarisation lies at 51° from a and the last at 24° from a, 74° apart. In between, the strongest absorption falls back to 1.3 per μm, at 3.86 eV.", "Up to 10 eV, the mean ε₂, smoothed by 0.1 eV, has peaks of 1.2 at 4.8 eV, 2.4 at 5.1 eV, 3.8 at 6.4 eV and 4.1 at 7.0 eV.", "The remaining notes are on the crystal's structure and ground state.", "The magnetic order is undecided, since the lowest states are too close to rank with confidence."]}, "run_times": {"this_property": ["HSE06 single point with band energies (58 atoms, 12 k-points, bands at 6 k-points, spin-polarised): 69 s on 32 vCPUs (AMD EPYC).", "r²SCAN+rVV10 single point with independent-particle optics (58 atoms, 63 k-points, 308 bands, k·p interpolation between the k-points, spin-polarised): 5.2 min on 16 vCPUs (AMD EPYC).", "r²SCAN+rVV10 single point with independent-particle optics (58 atoms, 63 k-points, 1 k-point for the optics, 80 empty bands, spin-polarised): 3.5 min on 16 vCPUs (AMD EPYC).", "Together these used 2.9 vCPU-hours."]}}